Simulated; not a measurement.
{"formula": "NiPt", "space_group": "Cmm2", "property": "plasma frequency and Fermi velocity", "method": {"name": "r²SCAN", "program": "The DFT code and BoltzTraP2 26.3.1", "known_error": "In our tests on 28 metals, its plasma frequencies missed the measured ones by 13% in the median and were mostly too high, most of all in the magnets Fe and FeSn, at 1.7 and 2.6 times the measured."}, "notes": ["BoltzTraP2 interpolated the bands from 3985 irreducible k-points. The sums over the Fermi surface are at 300 K, without spin–orbit coupling. The plasma frequency is Drude's, unscreened. All electrons are taken to have one mean free path λ, which isn't calculated. Correlations that make electrons heavier are left out.", "These are the figures of the magnetic order that is given, and can change much with that order.", "The remaining notes are on the crystal's structure and ground state.", "r²SCAN can give a metal moments that are too large, or that the real one lacks, and can choose the wrong order."], "caution": "The crystal's structure or ground state is in some doubt; see the notes after the results.", "values": {"plasma_frequency_eV": 4.68, "rms_fermi_velocity_1e5_m_per_s": 3.4, "resistivity_times_mean_free_path_1e-16_ohm_m2": 9.54, "lowest_plasma_frequency_eV": 4.19, "highest_plasma_frequency_eV": 5.03, "resistivity_times_mean_free_path_along_best_axis_1e-16_ohm_m2": 8.34, "resistivity_times_mean_free_path_along_worst_axis_1e-16_ohm_m2": 11.5, "spin_polarisation_of_current_percent": 28}, "structure": {"cell": {"a": 5.336, "b": 7.471, "c": 7.992}, "sites": [["Ni", "2a", 0, 0, 0], ["Ni", "2a", 0, 0, 0.3042], ["Ni", "2a", 0, 0, 0.647], ["Ni", "2b", 0, 0.5, 0.3177], ["Ni", "4c", 0.25, 0.25, 0.153], ["Pt", "2b", 0, 0.5, 0.0078], ["Pt", "2b", 0, 0.5, 0.6474], ["Pt", "4c", 0.25, 0.25, 0.4675], ["Pt", "4c", 0.25, 0.25, 0.8276]], "relaxed_in": "r²SCAN", "starting_structure": "a calculated one from the Alexandria database"}, "ground_state": {"method": "r²SCAN", "program": "dft", "energy_above_hull_meV_per_atom": 56, "magnetic_order": "ferromagnetic"}, "notes_on_the_results": {"notes": ["The plasma frequency is 5.03 eV along c, 4.77 along a and 4.19 along b, with a root mean square of 4.68.", "The resistivity times λ is 8.34 × 10⁻¹⁶ Ω m² along a, 9.31 along c and 11.5 along b, with a harmonic mean of 9.54.", "The mean plasma frequency is 3.74 eV for the majority spin and 2.81 eV for the minority spin, which add in squares. In these sums the two spins have 0.20 and 0.76 states per eV and atom, with root-mean-square velocities of 5.94 and 2.30 × 10⁵ m/s. With one relaxation time, the current's spin polarisation is 28%, in favour of the majority spin.", "The remaining notes are on the crystal's structure and ground state.", "The crystal lies 56 meV per atom above another structure of this formula, one from the Materials Project in space group P4/mmm."]}, "run_times": {"this_property": ["r²SCAN single point with band energies, 25 runs (12 atoms, 726 k-points, spin-polarised): from 50 s (bands at 93 k-points) to 1.9 min (bands at 320 k-points) on 16 vCPUs, summing to 36 min.", "BoltzTraP2, band interpolation and Boltzmann transport, 4 runs (12 atoms): from 11 s (23 bands, 93 irreducible k-points) to 27 s (24 bands, 1,565 irreducible k-points) on 4 vCPUs (AMD EPYC), summing to 67 s.", "BoltzTraP2, band interpolation and Boltzmann transport (12 atoms, 26 bands, 3,985 irreducible k-points): 75 s on 32 vCPUs (Intel Xeon).", "Together these used 10 vCPU-hours."]}}